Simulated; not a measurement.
{"formula": "Cu2GeSiAs4", "space_group": "I-4", "property": "optical response and colour of a metal", "method": {"name": "r²SCAN", "program": "dft", "known_error": "In our tests on 21 metals, its reflectance near 633 nm missed the measured one by 4 percentage points in the median, but by 19 to 28 in copper, TiN and AuAl₂, and in an earlier test by 38 in VN."}, "notes": ["The spectrum is that of independent particles, without local fields or spin–orbit coupling. The free electrons' damping isn't calculated, but taken as 0.1 eV. The transitions between bands are smeared by 0.1 eV, and their lifetimes, which would smooth peaks and dips, are left out.", "A reflectance is a flat surface's at normal incidence, and the colour is that of its mirror reflection in daylight. They and ε are means over polarisations. The film is free-standing and has that mean ε, and the sunlight is AM1.5G. The sphere is far smaller than the wavelength, and a value for a range is a mean over photon energy. The dip is the lowest clear local minimum from 390 to 750 nm, and its place is only rough.", "r²SCAN puts the filled d bands of Cu too high, so any transitions from them begin too low, in a true metal by some tenths of an eV.", "The lowest plasmon is taken as the first energy at which ε₁ rises through zero with an ε₂ under 2, or under 5 if that zero is sharp. The strongest peak of energy loss can lie far higher. Over 8 eV ε₁ often grazes zero, so the plasmon can be many eV wide, and another zero could have counted. Its energy hasn't been tested against measurement."], "values": {"unscreened_plasma_energy_of_free_electrons_eV": 3.93, "least_unscreened_plasma_energy_over_polarisations_eV": 3.81, "polarisation_of_plasmon_and_onset": "none, as they are those of the mean ε", "lowest_plasmon_eV": 17.03, "interband_onset_eV": null, "reflectance_percent": {"450 nm": 31, "550 nm": 25, "633 nm": 24, "650 nm": 24}, "permittivity_at_633_nm": {"ε1": 3.1, "ε2": 5.0}, "dip_in_reflectance": {"wavelength_nm": 650, "reflectance_percent": 23}, "interband_ε2": {"0.5 eV": 37, "0.75 eV": 22, "1 eV": 17, "1.25 eV": 9.4, "1.5 eV": 9.6, "2 eV": 5.2, "3 eV": 8.6, "5 eV": 10}, "colour_CIELAB": {"L*": 58, "a*": 2, "b*": -7, "C*": 8}, "sunlight_absorbed_by_an_opaque_piece_percent": 54, "daylight_through_a_10_nm_film_percent": 57, "width_of_hyperbolic_range_eV": 0.0, "absorption_of_a_small_sphere_in_water_um2_per_um3": {"400 to 700 nm": 14, "700 to 1350 nm": 14}, "mean_interband_ε2_from_800_to_2500_nm": 17}, "structure": {"cell": {"a": 5.553, "c": 10.791}, "sites": [["Cu", "2a", 0, 0, 0], ["Cu", "2c", 0, 0.5, 0.25], ["Ge", "2b", 0, 0, 0.5], ["Si", "2d", 0, 0.5, 0.75], ["As", "8g", 0.2402, 0.2431, 0.1282]], "relaxed_in": "r²SCAN", "starting_structure": "a calculated one from the Open Quantum Materials Database"}, "ground_state": {"method": "r²SCAN", "program": "dft", "energy_above_hull_meV_per_atom": 40, "magnetic_order": "none"}, "notes_on_the_results": {"notes": ["The free electrons' plasma energy is 3.93 eV (3.8 across c and 4.1 along c). The mean ε₁ first rises through zero at 1.80 eV, but with an ε₂ of 4.8 that is too damped to count as a plasmon. With such a loss a zero counts only if its width is under a fifth of its energy, and this one's width is 0.43 eV. The lowest zero that is sharp, or has little loss, is the plasmon at 17.03 eV.", "Up to 8 eV, the mean ε₂ of the transitions between bands has a local peak of 13 at 3.8 eV. It is already over 1 at 0.3 eV, the lowest energy that is looked at, so no onset is given. A clear window, in which it stays under 1 just above the plasmon, is looked for only where the plasmon lies under 5 eV.", "At 633 nm, depending on the polarisation, it reflects 26% across c and 20% along c, a contrast of 6 points.", "Between 0.5 and 5 eV, a small sphere of it in water absorbs with its most prominent peak at 1.72 eV, where its cross-section for each volume is 30 μm² per μm³ and ε is −1.6 + 4.7i. By 5 eV that cross-section has risen further, to 47. The sphere's plasmon needs ε₁ near −3.5 and a small ε₂.", "From 4.90 eV to 5.40 eV, ε₁ is negative for one polarisation and positive for another, and that is the widest of several such stretches. But to count as hyperbolic it has to be larger in size than ε₂ in both, and no such range is 0.05 eV wide. Within that stretch it comes nearest at 5.06 eV, where ε is −0.72 + 10i across c and 0.66 + 9.5i along c."]}, "run_times": {"this_property": ["r²SCAN single point with independent-particle optics (8 atoms, 432 k-points, 107 bands, k·p interpolation between the k-points): 62 s on 4 vCPUs (AMD EPYC)."]}}